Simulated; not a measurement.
{"fragment": "Zn(C2H5)2", "formula": "ZnC4H10", "covered_by": "acac*, 5 in the cell, or 3.1 a nm²", "abbreviations": {"acac": "acetylacetonate, C5H7O2"}, "face": "Ir(111)", "about": "Part of a network of reactions for the thermal atomic layer deposition of Ir on itself. The slab was cut from the crystal at rev-vdW-DF2's lattice (a = 3.859 Å), and is 11.1 Å thick, with its lowest 67% of atoms held. In rev-vdW-DF2's tests of this slab with Cl, CO and an adatom, a finer k-mesh than the energies' moved an energy of adsorption by up to 0.02 eV (1.0%), a wider cell (where the site was the same) by 0.05 eV (2.3%), and more held layers by 0.06 eV (2.9%), where the percentages are of those energies' mean size.", "method": "Plane-wave PAW DFT in our DFT code. rev-vdW-DF2 made the structures and vibrations, from starts that learned potentials proposed, and r²SCAN+rVV10, optB88-vdW and RPBE are single points on those structures. optB88-vdW is close kin to rev-vdW-DF2, so their agreement shows little. RPBE has no dispersion, so it binds large fragments too weakly, to the slab and to each other. A star marks what is adsorbed. Energies are electronic, with no zero-point energy unless they say so. PET-MAD ran with D3 dispersion. The slab is Ir150, with its lowest 100 atoms held, in a cell of 1.61 nm² by 32.5 Å, with a dipole correction. Its k-mesh is 2×2 shifted for structures and 3×3 shifted for energies, which are extrapolated from a Gaussian smearing of 0.2 eV. Each energy had a search for lower electronic states. rev-vdW-DF2's also tested for a magnet, and the other methods have spin only where it found one. In a bond or a structure the slab's atoms are marked (s) and the layer's (l), and z is from the slab's highest atom under the layer alone. Atoms count as bonded within 1.22 times the sum of their covalent radii plus 0.1 Å, and hollows of different stacking aren't told apart. Wavenumbers are with the slab held still, so by the reduced mass the stretch of a bond to one of its atoms is too low, by up to about half where that atom is much the lighter. The layer is held still too, so the stretch of a heavy atom's bond to one of its light atoms can be several times too low. The layer's copies are spectators, and whatever the equation names is added to them. Every structure has that same count, which stay whole on the slab but are arranged anew, and its energy is taken against the layer alone, as its own search arranged it, which needn't be the lowest way. What is added can squeeze the spectators into the rest of a small cell, which can cost more than on a wide face at this coverage. Only a metal atom that is added, bare or in a complex, may bond to spectators, and not if one of its ligands is their like. Any other bond to one counts as another species, and so as another step. Whether such a layer would form, or last at a process's temperature, isn't tested here.", "the_layer_alone_in_rev-vdW-DF2": {"copies_by_their_bonds": {"C to 1 Ir; O to 1 Ir (×2)": 3, "C to 1 Ir (×2); O to 1 Ir (×2)": 2}}, "known_errors": ["Against 9 binding energies of H, O and small molecules on Ru, Rh and Ir, derived from measurements, the mean absolute error was 0.33 eV (29% of the mean size) in rev-vdW-DF2, 0.49 (43%) in r²SCAN+rVV10, 0.33 (29%) in optB88-vdW and 0.29 (25%) in RPBE. In rev-vdW-DF2, all of them were too strong. RPBE's error is mostly that of NH₃ and two alkanes, which it binds too weakly or not at all. In rev-vdW-DF2, 7 differences between them of over 0.2 eV (0.61 on average) were 25% off, and 100% had the right sign. So rev-vdW-DF2 missed our pass mark (0.2 eV and 25%, with differences under 50% off and 85% right in sign). Trends between faces are barely tested. No measured case had a halogen, a precursor or a large ligand, or was on Mo or a compound.", "In all 26 whole reactions that were checked against tabulated enthalpies (of metal halides, carbonyls and RuO₄), all four methods put the way from the gaseous precursor to the film too far uphill, by a mean 1.6 to 1.9 eV a molecule (47% to 57% of the mean size). Their spread doesn't show this error, and how it's shared among the steps is unknown.", "That check is of clean faces. Among spectators only two values were checked, water's binding among O on Ru and CO's barrier to burning among O on Rh (with 0.44 of a layer, against the measured 0.5), and the mean absolute error was 0.18 eV (20% of the mean size) in rev-vdW-DF2, 0.33 (37%) in r²SCAN+rVV10, 0.18 (21%) in optB88-vdW and 0.27 (30%) in RPBE. These are too few for a pass.", "A lower arrangement may exist. A fragment that is no step's reactant has seldom had such a start.", "Of 161 random states and tops on covered faces, a search twice as long from another seed found one lower by over 0.1 eV for 29 (18%), by 1.12 eV at most, and only a higher one for 25. It found one for 1 of the 2 that had none.", "In 14 random cases with no spin in the narrower cells, VASP's r²SCAN+rVV10 gave the saddles' heights over their two ends within 0.008 eV of this program's on average (1.0% of their mean size), and 0.04 eV at worst."], "search": "The learned potential PET-MAD relaxed 56 starts, and then 32 changes to the lowest. The starts brought the free molecule down onto the layer or into a hole in it, or took its poses from the clean face, so a lower form may lie behind a barrier. Some were set aside, as it broke up (11 starts); two spectators came within bonding distance (8 starts); a spectator broke up (1 start). Another learned potential relaxed the lowest again. DFT relaxed 5 of the proposed structures.", "reaction": "Zn(C2H5)2(g) → Zn(C2H5)2*", "its_energy_eV": {"covered": {"rev-vdW-DF2": -0.46, "r²SCAN+rVV10": -0.54, "optB88-vdW": -0.64, "RPBE": 0.23, "range": "0.87 eV, 186% of their mean size (0.18 eV without RPBE)", "signs": "differ, but only by RPBE's"}, "clean": {"rev-vdW-DF2": -1.87, "r²SCAN+rVV10": -2.52, "optB88-vdW": -1.81, "RPBE": -0.04}}, "rise_from_the_clean_face_eV": {"rev-vdW-DF2": 1.41, "r²SCAN+rVV10": 1.98, "optB88-vdW": 1.18, "RPBE": 0.27, "range": "1.71 eV, 141% of their mean size (0.80 eV without RPBE)", "signs": "agree"}, "entrance": {"about": "A rough estimate of what it costs to get through the layer. PET-MAD pressed the molecule through the layer onto the slab and lifted it off in several ways, and DFT relaxed only the highest point of the lowest one or two, with the height of its centre held and springs that keep its bonds from stretching far, which can raise it. A point whose layer then moved by over 0.8 Å is passed over, so the easiest way in may be lower. It lay 4.6 Å from the slab. That is no saddle, it includes any rearranging of the layer, and the factor has no entropy. The layer moved by up to 0.3 Å in that relaxation, so a point further in may lie higher.", "above_the_free_molecule_eV": {"rev-vdW-DF2": 0.43, "r²SCAN+rVV10": 0.43, "optB88-vdW": 0.41, "RPBE": 0.81, "range": "0.40 eV, 77% of their mean size (0.02 eV without RPBE)", "signs": "agree"}, "°C": [200, 300, 400], "log10_Boltzmann_factor": {"rev-vdW-DF2": [-4.6, -3.8, -3.2], "r²SCAN+rVV10": [-4.6, -3.8, -3.2], "optB88-vdW": [-4.3, -3.6, -3.0], "RPBE": [-8.7, -7.1, -6.1], "range": [4.4, 3.5, 3.1], "range_without_RPBE": [0.3, 0.2, 0.2]}}, "in_rev-vdW-DF2": {"bonded": "it lies clear of the slab", "bonded_on_the_clean_face": "Zn to 3 Ir; C to 1 Ir (×2)", "bonds_to_the_slab_Å": "none, and the nearest contact is 4.83 Å", "own_bonds_Å": {"Zn1–C2": 1.95, "C2–C5": 1.54, "Zn1–C9": 1.95, "C9–C12": 1.54}, "bader_charge_e": -0.0, "bader_charges_e": {"Zn1": 0.72, "C2": -0.29, "C5": 0.03, "C9": -0.29, "C12": 0.04}, "work_function_eV": {"the_layer_alone": 3.24, "with_it": 3.3}, "wavenumbers_cm-1": "31 38 39 51 64 83 94 128 157 183 228 257 290 461 562 581 645 901 926 933 944 981 998 1166 1175 1217 1221 1361 1362 1405 1407 1448 1450 1454 1457 2902 2906 2918 2923 2950 2961 2962 2964 2990 2995", "to_the_nearest_spectators_Å": ["H3–H(l) 2.20", "H13–H(l) 2.38", "H11–H(l) 2.44"], "structure_Å": "Zn1 0.00 0.00 6.06; C2 -1.80 -0.66 6.41; H3 -2.51 0.12 6.09; H4 -1.91 -0.72 7.51; C5 -2.17 -2.01 5.77; H6 -3.21 -2.30 6.00; H7 -1.52 -2.82 6.15; H8 -2.06 -1.99 4.68; C9 1.81 0.70 5.84; H10 1.97 0.86 4.76; H11 2.51 -0.10 6.14; C12 2.11 1.98 6.62; H13 1.44 2.80 6.34; H14 2.01 1.84 7.71; H15 3.15 2.34 6.45; H(l) -3.70 -0.01 4.25; H(l) 1.19 3.16 4.00; H(l) 4.39 -0.17 4.60"}, "notes": ["Some of the clean face's values are from a cell of another width.", "Zn(C2H5)2* is bound differently on the clean face (Zn to 3 Ir; C to 1 Ir (×2)), so the two faces' values are of unlike states."], "doubts": ["Some of these results are doubtful; see the notes after them."], "notes_on_the_results": {"doubts": ["On PET-MAD 13 of 56 starts of Zn(C2H5)2* broke up, so it may split where it reaches the slab, as most of those starts put it in a ready hole in the layer. Its state is only the lowest that stayed whole.", "In rev-vdW-DF2 1 of 4 starts of Zn(C2H5)2* on the clean face didn't stay as they were. The lowest of those became Zn(C2H5)* + C2H5*, 0.65 eV below the given state, which may be short-lived.", "On PET-MAD 100 of 112 starts of Zn(C2H5)2* on the clean face broke up, so it may split as it lands. Its state is only the lowest that stayed whole."]}, "run_times": ["a search for a fragment's layers with the learned potential PET-MAD (276 atoms): 7,503 s on 16 vCPUs (AMD EPYC).", "anneals by molecular dynamics, and relaxations with a learned potential, and not DFT (220 atoms): 168 s on one shared H100.", "relaxations with a learned potential, and not DFT, 2 runs (220 to 235 atoms): 3 to 5 s each on one shared H100.", "rev-vdW-DF2 relaxation of a slab in our DFT code, 10 runs (220 to 235 atoms): 433 to 3,268 s each on 16 vCPUs (AMD EPYC, Intel Xeon).", "a run of our DFT code that needed more memory, 2 runs (220 to 235 atoms): 724 to 822 s each on 32 vCPUs (AMD EPYC).", "rev-vdW-DF2 single point on a slab in our DFT code, with a search for lower electronic states, 2 runs (220 to 235 atoms): 755 to 925 s each on 60 vCPUs (AMD EPYC, Intel Xeon).", "a search for a fragment's poses with the learned potential PET-MAD (165 atoms): 3,845 s on 16 vCPUs (Intel Xeon).", "a search for a fragment's poses among spectators with the learned potential PET-MAD (235 atoms): 3,446 s on 16 vCPUs (Intel Xeon).", "r²SCAN+rVV10 single point on a slab in our DFT code, with a search for lower electronic states, 4 runs (220 to 235 atoms): 436 to 615 s each on 32 vCPUs (AMD EPYC).", "optB88-vdW single point on a slab in our DFT code, with a search for lower electronic states, 4 runs (220 to 235 atoms): 180 to 201 s each on 32 vCPUs (AMD EPYC).", "RPBE single point on a slab in our DFT code, with a search for lower electronic states, 4 runs (220 to 235 atoms): 123 to 177 s each on 32 vCPUs (AMD EPYC).", "rev-vdW-DF2 single point on a slab in our DFT code, with a search for lower electronic states, 2 runs (220 atoms): 237 to 333 s each on 16 vCPUs (Intel Xeon).", "rev-vdW-DF2 force constants of an adsorbate by finite differences in our DFT code, 3 runs (235 atoms): 1,895 to 4,105 s each on 16 vCPUs (AMD EPYC, Intel Xeon).", "rev-vdW-DF2 relaxation with a molecule's height held in our DFT code, with the learned potential PET-MAD choosing the steps, 2 runs (235 atoms): 815 to 1,018 s each on 16 vCPUs (Intel Xeon).", "rev-vdW-DF2 single point on a slab in our DFT code, with a search for lower electronic states, 2 runs (220 to 235 atoms): 1,310 to 1,610 s each on 32 vCPUs (AMD EPYC, Intel Xeon)."]}